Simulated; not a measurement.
{"formula": "MgAlVS4", "space_group": "Imma", "property": "a calculation that gave no result", "of": {"calculation": "magnetocrystalline anisotropy", "settings": {"functional": "r2SCAN", "self-consistent": false}}, "method": {"name": "magnetocrystalline anisotropy, for the crystal as relaxed in r²SCAN", "program": "dft"}, "notes": ["The remaining notes are on the crystal's structure and ground state.", "r²SCAN can choose the wrong magnetic order, or give one to a crystal that really has none."], "caution": "The crystal's structure or ground state is in some doubt; see the notes after the results.", "structure": {"cell": {"a": 7.127, "b": 7.147, "c": 10.489}, "sites": [["Mg", "4e", 0, 0.25, 0.6221], ["Al", "4a", 0, 0, 0], ["V", "4c", 0.25, 0.25, 0.25], ["S", "8h", 0, 0.0161, 0.2329], ["S", "8i", 0.2269, 0.25, 0.0132]], "relaxed_in": "r²SCAN", "starting_structure": "a calculated one from the Alexandria database"}, "ground_state": {"method": "r²SCAN", "program": "dft", "energy_above_hull_meV_per_atom": 38, "magnetic_order": "antiferromagnetic"}, "notes_on_the_results": {"notes": ["The anisotropy is not settled, since the spins' response to spin–orbit coupling comes out unstable. An unstable response may be the method's fault, or the calculated collinear order may be no minimum.", "The remaining notes are on the crystal's structure and ground state.", "In rougher runs, whose k-points may differ, another magnetic order lies only 3.7 meV per V above the one that is given, and has a gap in r²SCAN that is about 0.3 eV wider.", "Calculated moments can open a gap as narrow as this crystal's in one that is really a metal, as r²SCAN's do in TaSe₂, though a real gap may also be wider."]}, "run_times": {"this_calculation": ["r²SCAN single point with force-theorem magnetic anisotropy, stopped by an error, 3 runs (28 atoms, 32 k-points, spin-polarised): 68 s to 1.8 min each on 16 vCPUs (AMD EPYC), summing to 4.2 min."]}}